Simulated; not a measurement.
{"formula": "C6H12Li2O12S2", "space_group": "P-1", "property": "infrared spectrum", "method": {"name": "r²SCAN+rVV10, from the harmonic vibrations at Γ and the Born charges, with the response to a field in r²SCAN", "program": "dft", "known_error": "In our tests of r²SCAN on 200 measured infrared and Raman lines of 41 crystals, half of the frequencies were within 1.6% and nine in ten within 7%, soft ones worst, but no intensity was compared with a measurement."}, "notes": ["By symmetry, the optical modes are 51Ag, seen in Raman spectra alone; and 48Au, seen in infrared spectra alone.", "Only a few kinds of bond are examined in naming a mode's motion, so it may also stretch others.", "The lines are at their harmonic, transverse frequencies. Stability away from Γ wasn't calculated. Intensities are areas, averaged over directions and for a mole of the formula as it's written. A relative one has the largest as 100, and is null where symmetry forbids the line. Only the main shares of the kinetic energy are given.", "Harmonic stretches of bonds to H lie several per cent above the real ones.", "The remaining notes are on the crystal's structure and ground state.", "The gap in r²SCAN+rVV10 is typically 20 to 30% too narrow, by our tests."], "structure": {"cell": {"a": 6.196, "b": 7.092, "c": 8.088, "alpha": 72.7, "beta": 69.34, "gamma": 66.55}, "sites": [["Li", "2i", 0.1975, 0.318, 0.0997], ["H", "2i", 0.0928, 0.0071, 0.3101], ["H", "2i", 0.1787, 0.0953, 0.4203], ["H", "2i", 0.2849, 0.6739, 0.8733], ["H", "2i", 0.3489, 0.6967, 0.0837], ["H", "2i", 0.3609, 0.9042, 0.9478], ["H", "2i", 0.4679, 0.2195, 0.3959], ["C", "2i", 0.3409, 0.3938, 0.6075], ["C", "2i", 0.3581, 0.5504, 0.6691], ["C", "2i", 0.4816, 0.3425, 0.4407], ["O", "2i", 0.1084, 0.5684, 0.2243], ["O", "2i", 0.1454, 0.1112, 0.6552], ["O", "2i", 0.2026, 0.0796, 0.2992], ["O", "2i", 0.1996, 0.1686, 0.9173], ["O", "2i", 0.2183, 0.5919, 0.8348], ["O", "2i", 0.4336, 0.751, 0.9633], ["S", "2i", 0.1301, 0.2664, 0.7476]], "relaxed_in": "r²SCAN+rVV10", "starting_structure": "a measured one from the Crystallography Open Database"}, "values": {"infrared_active_lines": 48, "strongest_line_cm-1": 3084, "its_intensity_km_per_mol": 5200, "total_intensity_km_per_mol": 25064, "highest_polar_longitudinal_frequency_cm-1": 3703, "lines": [{"frequency_cm-1": 82, "symmetry": "Ag", "relative_intensity": null, "raman_active": true, "kinetic_energy": "O 70%, S 23%", "motion": "turns C₆H₄O₈S₂ groups"}, {"frequency_cm-1": 94, "symmetry": "Ag", "relative_intensity": null, "raman_active": true, "kinetic_energy": "O 72%"}, {"frequency_cm-1": 110, "symmetry": "Au", "relative_intensity": 0, "raman_active": false, "kinetic_energy": "O 84%"}, {"frequency_cm-1": 110, "symmetry": "Ag", "relative_intensity": null, "raman_active": true, "kinetic_energy": "O 74%, S 15%", "motion": "turns C₆H₄O₈S₂ groups"}, {"frequency_cm-1": 136, "symmetry": "Au", "relative_intensity": 0, "raman_active": false, "kinetic_energy": "O 67%, C 26%"}, {"frequency_cm-1": 141, "symmetry": "Ag", "relative_intensity": null, "raman_active": true, "kinetic_energy": "O 92%"}, {"frequency_cm-1": 145, "symmetry": "Ag", "relative_intensity": null, "raman_active": true, "kinetic_energy": "O 78%", "motion": "shifts H₂O groups"}, {"frequency_cm-1": 145, "symmetry": "Au", "relative_intensity": 0, "raman_active": false, "kinetic_energy": "O 83%", "motion": "bends C₆H₄O₈S₂ groups"}, {"frequency_cm-1": 157, "symmetry": "Ag", "relative_intensity": null, "raman_active": true, "kinetic_energy": "O 75%"}, {"frequency_cm-1": 163, "symmetry": "Au", "relative_intensity": 2, "raman_active": false, "kinetic_energy": "O 69%"}, {"frequency_cm-1": 173, "symmetry": "Ag", "relative_intensity": null, "raman_active": true, "kinetic_energy": "O 70%"}, {"frequency_cm-1": 181, "symmetry": "Au", "relative_intensity": 0, "raman_active": false, "kinetic_energy": "O 79%", "motion": "shifts H₂O groups"}, {"frequency_cm-1": 183, "symmetry": "Ag", "relative_intensity": null, "raman_active": true, "kinetic_energy": "O 70%"}, {"frequency_cm-1": 191, "symmetry": "Au", "relative_intensity": 0, "raman_active": false, "kinetic_energy": "O 76%", "motion": "shifts H₂O groups"}, {"frequency_cm-1": 199, "symmetry": "Au", "relative_intensity": 2, "raman_active": false, "kinetic_energy": "O 73%"}, {"frequency_cm-1": 201, "symmetry": "Au", "relative_intensity": 3, "raman_active": false, "kinetic_energy": "O 64%, Li 21%"}, {"frequency_cm-1": 203, "symmetry": "Ag", "relative_intensity": null, "raman_active": true, "kinetic_energy": "O 75%"}, {"frequency_cm-1": 221, "symmetry": "Ag", "relative_intensity": null, "raman_active": true, "kinetic_energy": "O 72%"}, {"frequency_cm-1": 242, "symmetry": "Ag", "relative_intensity": null, "raman_active": true, "kinetic_energy": "O 72%"}, {"frequency_cm-1": 255, "symmetry": "Ag", "relative_intensity": null, "raman_active": true, "kinetic_energy": "O 61%, Li 17%, S 16%"}, {"frequency_cm-1": 258, "symmetry": "Au", "relative_intensity": 2, "raman_active": false, "kinetic_energy": "O 83%"}, {"frequency_cm-1": 276, "symmetry": "Au", "relative_intensity": 0, "raman_active": false, "kinetic_energy": "O 78%"}, {"frequency_cm-1": 278, "symmetry": "Ag", "relative_intensity": null, "raman_active": true, "kinetic_energy": "O 73%, C 17%", "motion": "bends C₆H₄O₈S₂ groups"}, {"frequency_cm-1": 316, "symmetry": "Au", "relative_intensity": 2, "raman_active": false, "kinetic_energy": "O 52%, C 25%", "motion": "bends C₆H₄O₈S₂ groups"}, {"frequency_cm-1": 322, "symmetry": "Ag", "relative_intensity": null, "raman_active": true, "kinetic_energy": "Li 81%"}, {"frequency_cm-1": 326, "symmetry": "Au", "relative_intensity": 6, "raman_active": false, "kinetic_energy": "Li 49%, O 40%"}, {"frequency_cm-1": 338, "symmetry": "Ag", "relative_intensity": null, "raman_active": true, "kinetic_energy": "O 60%, Li 21%", "motion": "bends C₆H₄O₈S₂ groups"}, {"frequency_cm-1": 348, "symmetry": "Ag", "relative_intensity": null, "raman_active": true, "kinetic_energy": "O 67%, C 20%", "motion": "bends C₆H₄O₈S₂ groups"}, {"frequency_cm-1": 359, "symmetry": "Au", "relative_intensity": 4, "raman_active": false, "kinetic_energy": "Li 45%, O 41%"}, {"frequency_cm-1": 363, "symmetry": "Au", "relative_intensity": 3, "raman_active": false, "kinetic_energy": "O 53%, Li 32%", "motion": "bends C₆H₄O₈S₂ groups"}, {"frequency_cm-1": 366, "symmetry": "Au", "relative_intensity": 3, "raman_active": false, "kinetic_energy": "O 64%, Li 17%", "motion": "bends C₆H₄O₈S₂ groups"}, {"frequency_cm-1": 370, "symmetry": "Ag", "relative_intensity": null, "raman_active": true, "kinetic_energy": "O 48%, Li 40%"}, {"frequency_cm-1": 418, "symmetry": "Au", "relative_intensity": 6, "raman_active": false, "kinetic_energy": "Li 59%, O 31%"}, {"frequency_cm-1": 427, "symmetry": "Ag", "relative_intensity": null, "raman_active": true, "kinetic_energy": "Li 64%, O 28%"}, {"frequency_cm-1": 447, "symmetry": "Ag", "relative_intensity": null, "raman_active": true, "kinetic_energy": "C 54%, O 40%", "motion": "bends C₆H₄O₈S₂ groups"}, {"frequency_cm-1": 461, "symmetry": "Au", "relative_intensity": 0, "raman_active": false, "kinetic_energy": "C 54%, H 22%, O 21%", "motion": "bends C₆H₄O₈S₂ groups"}, {"frequency_cm-1": 478, "symmetry": "Au", "relative_intensity": 3, "raman_active": false, "kinetic_energy": "O 42%, C 30%, H 26%", "motion": "bends C₆H₄O₈S₂ groups"}, {"frequency_cm-1": 485, "symmetry": "Ag", "relative_intensity": null, "raman_active": true, "kinetic_energy": "H 64%, O 23%", "motion": "turns H₂O groups"}, {"frequency_cm-1": 487, "symmetry": "Ag", "relative_intensity": null, "raman_active": true, "kinetic_energy": "H 37%, O 37%, C 23%", "motion": "bends C₆H₄O₈S₂ groups"}, {"frequency_cm-1": 515, "symmetry": "Ag", "relative_intensity": null, "raman_active": true, "kinetic_energy": "H 75%", "motion": "turns H₂O groups"}, {"frequency_cm-1": 518, "symmetry": "Au", "relative_intensity": 4, "raman_active": false, "kinetic_energy": "H 65%, O 21%", "motion": "turns H₂O groups"}, {"frequency_cm-1": 521, "symmetry": "Au", "relative_intensity": 2, "raman_active": false, "kinetic_energy": "O 42%, H 34%", "motion": "bends C₆H₄O₈S₂ groups"}, {"frequency_cm-1": 529, "symmetry": "Ag", "relative_intensity": null, "raman_active": true, "kinetic_energy": "O 49%, H 29%", "motion": "bends C₆H₄O₈S₂ groups"}, {"frequency_cm-1": 549, "symmetry": "Ag", "relative_intensity": null, "raman_active": true, "kinetic_energy": "O 42%, H 31%", "motion": "bends C₆H₄O₈S₂ groups"}, {"frequency_cm-1": 555, "symmetry": "Au", "relative_intensity": 4, "raman_active": false, "kinetic_energy": "O 54%, H 27%", "motion": "bends C₆H₄O₈S₂ groups"}, {"frequency_cm-1": 572, "symmetry": "Au", "relative_intensity": 7, "raman_active": false, "kinetic_energy": "H 62%, O 28%", "motion": "turns H₂O groups"}, {"frequency_cm-1": 581, "symmetry": "Ag", "relative_intensity": null, "raman_active": true, "kinetic_energy": "H 45%, O 37%", "motion": "bends C₆H₄O₈S₂ groups"}, {"frequency_cm-1": 594, "symmetry": "Au", "relative_intensity": 18, "raman_active": false, "kinetic_energy": "H 86%", "motion": "turns H₂O groups"}, {"frequency_cm-1": 611, "symmetry": "Ag", "relative_intensity": null, "raman_active": true, "kinetic_energy": "O 32%, C 28%, H 20%", "motion": "bends C₆H₄O₈S₂ groups"}, {"frequency_cm-1": 619, "symmetry": "Ag", "relative_intensity": null, "raman_active": true, "kinetic_energy": "H 82%", "motion": "turns H₂O groups"}, {"frequency_cm-1": 625, "symmetry": "Au", "relative_intensity": 8, "raman_active": false, "kinetic_energy": "H 51%, S 21%, O 17%"}, {"frequency_cm-1": 639, "symmetry": "Ag", "relative_intensity": null, "raman_active": true, "kinetic_energy": "H 41%, O 27%, C 22%", "motion": "bends C₆H₄O₈S₂ groups"}, {"frequency_cm-1": 639, "symmetry": "Au", "relative_intensity": 6, "raman_active": false, "kinetic_energy": "H 85%", "motion": "turns H₂O groups"}, {"frequency_cm-1": 678, "symmetry": "Au", "relative_intensity": 6, "raman_active": false, "kinetic_energy": "C 52%, O 17%, H 15%", "motion": "bends C₆H₄O₈S₂ groups"}, {"frequency_cm-1": 683, "symmetry": "Ag", "relative_intensity": null, "raman_active": true, "kinetic_energy": "H 54%, C 23%, O 16%"}, {"frequency_cm-1": 692, "symmetry": "Au", "relative_intensity": 5, "raman_active": false, "kinetic_energy": "H 35%, C 33%, O 16%", "motion": "bends C₆H₄O₈S₂ groups"}, {"frequency_cm-1": 731, "symmetry": "Ag", "relative_intensity": null, "raman_active": true, "kinetic_energy": "C 76%, H 21%", "motion": "bends C₆H₄O₈S₂ groups"}, {"frequency_cm-1": 737, "symmetry": "Au", "relative_intensity": 11, "raman_active": false, "kinetic_energy": "H 83%", "motion": "turns H₂O groups"}, {"frequency_cm-1": 750, "symmetry": "Ag", "relative_intensity": null, "raman_active": true, "kinetic_energy": "C 64%, O 16%", "motion": "stretches C–S"}, {"frequency_cm-1": 782, "symmetry": "Ag", "relative_intensity": null, "raman_active": true, "kinetic_energy": "H 87%", "motion": "turns H₂O groups"}, {"frequency_cm-1": 835, "symmetry": "Au", "relative_intensity": 1, "raman_active": false, "kinetic_energy": "C 44%, O 42%"}, {"frequency_cm-1": 880, "symmetry": "Ag", "relative_intensity": null, "raman_active": true, "kinetic_energy": "H 66%, C 33%", "motion": "bends C₆H₄O₈S₂ groups"}, {"frequency_cm-1": 889, "symmetry": "Au", "relative_intensity": 0, "raman_active": false, "kinetic_energy": "H 69%, C 31%", "motion": "bends C₆H₄O₈S₂ groups"}, {"frequency_cm-1": 949, "symmetry": "Au", "relative_intensity": 6, "raman_active": false, "kinetic_energy": "H 95%", "motion": "bends C₆H₄O₈S₂ groups"}, {"frequency_cm-1": 976, "symmetry": "Ag", "relative_intensity": null, "raman_active": true, "kinetic_energy": "H 76%"}, {"frequency_cm-1": 980, "symmetry": "Ag", "relative_intensity": null, "raman_active": true, "kinetic_energy": "C 44%, O 37%, H 18%"}, {"frequency_cm-1": 1022, "symmetry": "Au", "relative_intensity": 14, "raman_active": false, "kinetic_energy": "O 81%", "motion": "stretches S–O symmetrically"}, {"frequency_cm-1": 1072, "symmetry": "Ag", "relative_intensity": null, "raman_active": true, "kinetic_energy": "O 52%, C 26%, S 21%", "motion": "stretches S–O symmetrically"}, {"frequency_cm-1": 1121, "symmetry": "Au", "relative_intensity": 6, "raman_active": false, "kinetic_energy": "C 54%, H 33%"}, {"frequency_cm-1": 1172, "symmetry": "Au", "relative_intensity": 23, "raman_active": false, "kinetic_energy": "O 56%, S 42%", "motion": "stretches S–O antisymmetrically"}, {"frequency_cm-1": 1177, "symmetry": "Ag", "relative_intensity": null, "raman_active": true, "kinetic_energy": "O 55%, S 43%", "motion": "stretches S–O antisymmetrically"}, {"frequency_cm-1": 1202, "symmetry": "Au", "relative_intensity": 31, "raman_active": false, "kinetic_energy": "O 51%, S 41%", "motion": "stretches S–O antisymmetrically"}, {"frequency_cm-1": 1209, "symmetry": "Ag", "relative_intensity": null, "raman_active": true, "kinetic_energy": "O 52%, S 41%", "motion": "stretches S–O antisymmetrically"}, {"frequency_cm-1": 1224, "symmetry": "Au", "relative_intensity": 3, "raman_active": false, "kinetic_energy": "C 56%, H 27%, O 15%"}, {"frequency_cm-1": 1252, "symmetry": "Ag", "relative_intensity": null, "raman_active": true, "kinetic_energy": "H 79%, C 17%", "motion": "bends C₆H₄O₈S₂ groups"}, {"frequency_cm-1": 1313, "symmetry": "Ag", "relative_intensity": null, "raman_active": true, "kinetic_energy": "C 72%, O 23%", "motion": "stretches C–O"}, {"frequency_cm-1": 1319, "symmetry": "Au", "relative_intensity": 0, "raman_active": false, "kinetic_energy": "C 75%, H 23%", "motion": "stretches C–C antisymmetrically"}, {"frequency_cm-1": 1420, "symmetry": "Au", "relative_intensity": 0, "raman_active": false, "kinetic_energy": "C 86%", "motion": "stretches C–C"}, {"frequency_cm-1": 1448, "symmetry": "Ag", "relative_intensity": null, "raman_active": true, "kinetic_energy": "H 71%, C 26%", "motion": "bends C₆H₄O₈S₂ groups"}, {"frequency_cm-1": 1453, "symmetry": "Au", "relative_intensity": 24, "raman_active": false, "kinetic_energy": "C 64%, H 29%"}, {"frequency_cm-1": 1564, "symmetry": "Au", "relative_intensity": 0, "raman_active": false, "kinetic_energy": "H 55%, C 41%", "motion": "bends C₆H₄O₈S₂ groups"}, {"frequency_cm-1": 1633, "symmetry": "Au", "relative_intensity": 6, "raman_active": false, "kinetic_energy": "H 94%", "motion": "bends H₂O groups"}, {"frequency_cm-1": 1636, "symmetry": "Ag", "relative_intensity": null, "raman_active": true, "kinetic_energy": "C 82%, H 16%", "motion": "stretches C–C"}, {"frequency_cm-1": 1644, "symmetry": "Ag", "relative_intensity": null, "raman_active": true, "kinetic_energy": "C 66%, H 31%", "motion": "stretches C–C"}, {"frequency_cm-1": 1645, "symmetry": "Ag", "relative_intensity": null, "raman_active": true, "kinetic_energy": "H 71%, C 24%", "motion": "bends H₂O groups"}, {"frequency_cm-1": 1659, "symmetry": "Au", "relative_intensity": 2, "raman_active": false, "kinetic_energy": "H 94%", "motion": "bends H₂O groups"}, {"frequency_cm-1": 1716, "symmetry": "Ag", "relative_intensity": null, "raman_active": true, "kinetic_energy": "H 94%", "motion": "bends H₂O groups"}, {"frequency_cm-1": 3084, "symmetry": "Au", "relative_intensity": 100, "raman_active": false, "kinetic_energy": "H 94%", "motion": "stretches O–H"}, {"frequency_cm-1": 3091, "symmetry": "Ag", "relative_intensity": null, "raman_active": true, "kinetic_energy": "H 94%", "motion": "stretches O–H"}, {"frequency_cm-1": 3219, "symmetry": "Au", "relative_intensity": 0, "raman_active": false, "kinetic_energy": "H 92%", "motion": "stretches C–H"}, {"frequency_cm-1": 3219, "symmetry": "Ag", "relative_intensity": null, "raman_active": true, "kinetic_energy": "H 92%", "motion": "stretches C–H"}, {"frequency_cm-1": 3383, "symmetry": "Ag", "relative_intensity": null, "raman_active": true, "kinetic_energy": "H 94%", "motion": "stretches O–H"}, {"frequency_cm-1": 3394, "symmetry": "Au", "relative_intensity": 55, "raman_active": false, "kinetic_energy": "H 94%", "motion": "stretches O–H"}, {"frequency_cm-1": 3592, "symmetry": "Au", "relative_intensity": 33, "raman_active": false, "kinetic_energy": "H 96%", "motion": "stretches O–H symmetrically"}, {"frequency_cm-1": 3593, "symmetry": "Ag", "relative_intensity": null, "raman_active": true, "kinetic_energy": "H 94%", "motion": "stretches O–H"}, {"frequency_cm-1": 3596, "symmetry": "Au", "relative_intensity": 13, "raman_active": false, "kinetic_energy": "H 94%", "motion": "stretches O–H"}, {"frequency_cm-1": 3611, "symmetry": "Ag", "relative_intensity": null, "raman_active": true, "kinetic_energy": "H 96%", "motion": "stretches O–H symmetrically"}, {"frequency_cm-1": 3642, "symmetry": "Ag", "relative_intensity": null, "raman_active": true, "kinetic_energy": "H 93%", "motion": "stretches O–H antisymmetrically"}, {"frequency_cm-1": 3677, "symmetry": "Au", "relative_intensity": 53, "raman_active": false, "kinetic_energy": "H 93%", "motion": "stretches O–H antisymmetrically"}]}, "ground_state": {"method": "r²SCAN+rVV10", "program": "dft", "energy_above_hull_meV_per_atom": 104, "magnetic_order": "none"}, "notes_on_the_results": {"notes": ["The Born charges, as means over directions and each element's atoms, are 1.17 for Li, 0.54 for H, 0.06 for C, −1.32 for O and 3.32 for S. A line's dipole needn't follow from the mean Born charges, since their principal values run from 0.10 to 1.56 for H, from −0.55 to 1.99 for C and from −2.55 to −0.51 for O.", "The remaining notes are on the crystal's structure and ground state.", "Its volume ends 6% smaller than in the measured structure from which it began. The calculation leaves out thermal and zero-point expansion."]}, "run_times": {"this_property": ["r²SCAN+rVV10 finite-difference Γ-point phonons with their ground state (34 atoms, 48 k-points): 5.5 min on 16 vCPUs (AMD EPYC).", "r²SCAN DFPT permittivity and Born charges with their ground state (34 atoms, 48 k-points, further k-points of its own for the field's response): 30 s on 16 vCPUs (Intel Xeon).", "Together these used 96 vCPU-minutes."]}}